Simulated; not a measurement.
{"formula": "V2Pd6Cu", "space_group": "Fmmm", "property": "magnetocrystalline anisotropy and orbital moments", "method": {"name": "r²SCAN with spin–orbit coupling, in the projected form, by second variation, summed by tetrahedra", "program": "dft", "known_error": "On 20 ferromagnetic metals in our tests, given their measured structures and orders, it had the measured easy direction for 16 and the anisotropy constant within a factor of two for 10, but another order can reverse its sign. r²SCAN has no unique form for spins that can tilt. On 60 random magnets with small cells, in the DFT code but with smearing, older PAW data and coarser k-meshes, the spin–orbit part in its multicollinear form, which we trust less, differed from the projected form's by a median of 21%, and had the other sign for 6. In the projected form, second variation came within 10% of self-consistent runs for 56 of the 58 of those that had both."}, "notes": ["The anisotropy is for 0 K, and includes the dipolar energy. We haven't tested the orbital moments against measurements.", "An element's sites are numbered as they come in the structure.", "The remaining notes are on the crystal's structure and ground state.", "r²SCAN can give a metal moments that are too large, or that the real one lacks, and can choose the wrong order."], "caution": "The crystal's structure or ground state is in some doubt; see the notes after the results.", "structure": {"cell": {"a": 3.918, "b": 11.145, "c": 11.757}, "sites": [["V", "8i", 0, 0, 0.3362], ["Pd", "8h", 0, 0.3422, 0], ["Pd", "16m", 0, 0.1564, 0.167], ["Cu", "4a", 0, 0, 0]], "relaxed_in": "r²SCAN", "starting_structure": "a calculated one from the Alexandria database"}, "values": {"anisotropy_constant_MJ_per_m3": 0.6, "anisotropy_energy_meV_per_magnetic_atom": 0.24, "easy_axis": "c", "hard_axis": "a", "direction_is_clear_of_the_k_point_error": true, "orbital_moments_μB": {"spins along c": {"V": 0.03, "Pd2": -0.007}, "spins along b": {"V": 0.012, "Pd2": -0.007}}}, "ground_state": {"method": "r²SCAN", "program": "dft", "energy_above_hull_meV_per_atom": 13, "magnetic_order": "antiferromagnetic", "kind_of_order_is_decided_in_this_method": false}, "notes_on_the_results": {"notes": ["In the calculated order, spins are parallel out to 2.82 Å, and opposed in all of the V–V pairs at 3.85 Å and in none at 3.92 Å. The real crystal's pattern can be another.", "Spin–orbit coupling is added to the collinear state by second variation. In r²SCAN the spin moments within atomic spheres are V ±1.53, Pd2 ±0.05 μB.", "The easiest direction is c. Spins along b cost 0.241 meV per magnetic atom more, and along a, the hardest, 0.626. The barrier between the first two is K = 0.60 MJ/m³, to within about 0.04 from the k-points and how they are summed.", "In meV per magnetic atom, the energy along b less that along c is made of +0.247 from spin–orbit coupling in second variation with smearing, −0.015 from removing the smearing and +0.009 from the dipolar fields between the atoms (without a sample's shape). Half the change in each element's spin–orbit energy is V −0.065, Pd +0.306, Cu −0.003. That splits what two elements cause together equally between them, and would add up to the first part if second order were exact.", "Orbital moments are means over a site's atoms, projected on orthogonalised (Löwdin) atomic orbitals, in second variation, and positive where parallel to the atom's spin.", "The dipolar part is summed over the spin density of the run without spin–orbit coupling. It leaves out each atom's field on itself, taking an atom to be all the points that lie nearest to it. With touching spheres as the atoms, it would be +0.010 meV per magnetic atom, in place of +0.009.", "In its projected form, r²SCAN sees the spin density only along the direction that is being tested, so a tilt of the spins away from that direction has no exchange field.", "The finest k-mesh has 1,728 points. The directions' energies are summed on it by tetrahedra, which have no smearing but converge more slowly with the k-mesh. The density, the spin and orbital moments and the elements' shares have a Gaussian smearing of 0.1 eV. The PAW data and the cutoff, of 495 eV, are the defaults of the DFT code.", "The remaining notes are on the crystal's structure and ground state.", "The magnetic order is undecided, since the lowest states are too close to rank with confidence."]}, "run_times": {"this_property": ["r²SCAN single point (18 atoms, 216 k-points, spin-polarised): 70 s on 8 vCPUs (Intel Xeon).", "NumPy and SciPy, dipolar sum over the spin density: 11 s on 8 vCPUs (Intel Xeon).", "r²SCAN single point with force-theorem magnetic anisotropy, continued from the converged state (18 atoms, 216 k-points, 1,728-point k-mesh for the non-self-consistent bands, spin-polarised): 22 min on 8 vCPUs (Intel Xeon).", "Together these used 3.1 vCPU-hours."]}}